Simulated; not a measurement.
{"film": "amorphous InGaZnO₄ of low density (4.75 g/cm³)", "defect": "an oxygen vacancy", "method": "Plane-wave PAW DFT in VASP 6.6.1, with the potentials In_d, Ga_d_GW, Zn, O and H, at 450 eV, in a periodic amorphous cell of about 72 metal atoms, made self-consistent at the one k-point (¼, ¼, ¼). Each run begins with a rough one in PBEsol, which in a charged cell gives a BRMIX warning, as it starts from neutral atoms. Every run is a single point at a structure that r²SCAN relaxed in our DFT code, in a cell that a learned potential had quenched. A defect's structure is a minimum from a search about one site. It needn't be the lowest there, nor its charge the stable one. The cell has one defect for about 100 O, and a uniform background cancels any charge. Its O are matched to the perfect film's by the least movement, which also names any vacant site, and a distance from the defect is from the nearest of that site and its H. r²SCAN and LAK are meta-GGAs, and HSE06 is a screened hybrid. A shift is a core electron's binding energy, as XPS sees it, less its element's mean in the perfect cell. An initial-state shift has no hole, and is that of the depth of r²SCAN's 1s level, for the metals too. A shift with the hole comes from the cost in total energy of taking an electron from one atom's O 1s, In 3d, Ga 2p or Zn 2p shell and out of the cell, while the valence electrons relax, without spin, and the atoms and the other core electrons are held. That cost less the 1s level's depth is set against its mean over eight O, or two atoms of that metal, drawn at random from the perfect cell, and the difference is added to the initial-state shift. A defect's cell is aligned with the perfect one on the levels of the half of the atoms that lie furthest from the defect. The atoms described are any hydroxyl's O, the nearest metal to any H on metal and, where electrons are trapped, the nearby metal or pair of metals whose spheres gain most s electrons in r²SCAN. Beside an H, those must also match the metals that hold the electrons in our DFT code. If that leaves no O or no metal, the most changed one is added, which is that within 4 Å whose 1s level the defect moves most, up or down. In, Ga and Zn count as bonded to O within 2.65, 2.35 and 2.5 Å, and to H within 2.45, 2.2 and 2.25, and H to O within 1.3.", "film's_making": "The film is modelled by 8 cubic, periodic and stoichiometric cells of 168 atoms, with no surface and no hydrogen of their own. A learned potential cooled each from a melt, at 10 K/ps from 1,900 to 700 K, in a swollen box that it then released, which left it less dense, with wider voids. r²SCAN relaxed the cells to zero pressure, though a cube keeps a shear stress of about 1 GPa, and aged them: it put a vacancy (neutral, and +2) or a proton at each O, or a hydride beside each metal atom, relaxed, undid that and relaxed again, and kept any form that was over 0.04 eV lower with no O–O or metal–metal bond. A wider search can still find lower ones. A sputtered or ALD film isn't made so, and its structure may differ.", "known_errors": "An initial-state shift can have the wrong sign beside a defect: in our first 450 or so defects, r²SCAN's hole added 0.4 to 1.0 eV at a hydroxyl, and took 0.3 to 1.0 eV from a metal with trapped electrons, 0.2 ± 0.1 from a hydride's metal and 0.1 ± 0.2 from an O beside a vacancy. Beside a charged defect that was alone, with no free carriers, the shifts would be roughly 0.2 eV higher for each positive charge and lower for each negative one, which can be 100% of them, and that isn't added. The few drawn atoms leave the zero of the shifts with a hole unsure by about 0.04 eV, or 8% of a shift of 0.5 eV. In five defects' cells, a cutoff of 600 eV or four k-points moved r²SCAN's shifts by at most 0.01 eV, or 2% of their mean size. Between gases, such shifts were within about 5% of those of PySCF with all electrons, though each metal had only two or three gases. No larger cell was tried, and no second code has repeated a film.", "lab_check": "Against hydroxyls' measured O 1s shifts in eight crystalline hydroxides and oxyhydroxides, r²SCAN's were 14% (0.16 eV) off on average, mostly too small, which passes our bar of 25%. LAK's and HSE06's were 12% off. In amorphous InGaZnO₄, ZnGa₂O₄ and ZnAl₂O₄, seven separations of O 1s from a metal's line, less the same in that metal's own oxide, were 92% (0.23 eV) off in r²SCAN, which misses that bar, though the sources themselves scatter by 0.1 to 0.3 eV. The shifts of metal–metal bonds in GaSe and InSe had the right sign and were 33% too small, but are too few for a test. No shift at a vacancy or a hydride was checked.", "series": "XPS shifts: oxygen vacancies in amorphous InGaZnO₄ of low density (4.75 g/cm³)", "cell": {"name": "cell 1, site 100, from a later search", "atoms_with_no_defect": "In24 Ga24 Zn24 O96", "side_Å": 13.92, "film's_density_g/cm³": 4.75}, "charge": "+2", "metals_about_the_vacant_site_in_the_perfect_film": "InGaZn2", "atoms_within_4_Å_of_the_defect_or_described_below,_by_their_numbers_in_this_cell,_xyz_in_Å": "the vacant site: 0.00 0.00 0.00; Zn 67: -0.02 1.44 1.27; Ga 26: 0.55 -2.11 -0.16; O 155: 1.42 1.66 -0.04; O 113: 1.97 -0.99 -0.40; O 79: -1.25 -1.90 -0.86; O 105: 0.89 -0.15 2.38; In 8: 1.79 0.52 -1.85; Zn 53: -1.59 -0.24 -2.14; O 137: -1.90 1.51 1.69; O 164: 0.10 -0.10 -2.97; Zn 58: 2.54 -0.69 1.40; O 99: -2.56 1.16 -1.33; O 151: 0.39 -2.68 1.54; O 156: -1.90 -1.20 2.58; Ga 46: -0.10 -1.59 3.07; In 4: -2.64 -2.20 0.86; O 90: 0.99 -3.32 -1.44; Ga 45: 3.04 2.19 0.75; O 152: 0.64 2.57 2.88", "about_this_form": ["The film doesn't go back once this defect is undone, so its changes include a lasting rearrangement."], "atoms": [{"line": "O 1s of atom 90", "is": "the most changed O within 4 Å", "neighbours_(and_how_many_O_each_metal_has)": "Ga at 1.82 Å (4 O), Ga at 1.85 Å (4 O), In at 2.15 Å (5 O)", "from_the_defect_Å": 3.75, "in_the_perfect_film": "Ga at 1.92 Å (4 O), Ga at 1.94 Å (5 O), Ga at 1.97 Å (4 O), In at 2.51 Å (5 O)", "moved_from_there_Å": 0.44, "initial-state_shift_in_r²SCAN_eV": 0.05, "of_which_the_change_from_the_perfect_film_eV": -0.73, "shift_with_the_hole_eV": {"r²SCAN": 0.24, "LAK": 0.25, "HSE06": 0.24}}, {"line": "Zn 2p of atom 67", "is": "the most changed metal within 4 Å", "neighbours": "O at 1.93, 1.96, 2.08 and 2.14 Å; nearest metal In at 3.08 Å", "from_the_defect_Å": 1.91, "in_the_perfect_film": "O at 1.95, 2.05, 2.07, 2.12 and 2.13 Å; nearest metal In at 3.06 Å", "moved_from_there_Å": 0.21, "initial-state_shift_in_r²SCAN_eV": 0.17, "of_which_the_change_from_the_perfect_film_eV": 0.59, "shift_with_the_hole_eV": {"r²SCAN": 0.03, "LAK": 0.08, "HSE06": 0.04}}], "other_atoms_within_4_Å": {"columns": "the atom (and its neighbours), its distance from the defect in Å, its initial-state shift in r²SCAN, and the change in that from the perfect film, in eV", "rows": ["Ga 26 (4 O, was 5 O) 2.18 -0.05 -0.39", "O 155 (InGaZn, was In2GaZn) 2.19 -0.23 0.02", "O 113 (InGaZn, was In2GaZn) 2.24 -0.06 0.01", "O 79 (In2GaZn) 2.43 0.89 0.32", "O 105 (InGaZn2) 2.54 0.07 0.01", "In 8 (5 O) 2.63 0.16 0.04", "Zn 53 (4 O) 2.67 0.60 0.33", "O 137 (InGaZn, was In2GaZn) 2.95 -0.29 -0.19", "O 164 (InGaZn) 2.97 0.19 0.33", "Zn 58 (4 O) 2.98 0.27 -0.33", "O 99 (InGaZn2) 3.11 -0.02 -0.35", "O 151 (InGa2, was InGa2Zn) 3.12 -0.12 -0.42", "O 156 (InGa2) 3.42 0.16 -0.21", "Ga 46 (5 O) 3.46 -0.12 -0.01", "In 4 (4 O) 3.55 0.50 0.02", "Ga 45 (4 O) 3.82 -0.21 0.07", "O 152 (In3Zn) 3.91 0.15 0.15"]}, "initial-state_shifts_in_r²SCAN_of_the_cell's_95_O": {"mean_change_from_the_perfect_film_of_the_11_within_4_Å_eV": -0.1, "greatest_eV": {"here": 0.97, "at_the_same_sites_in_the_perfect_film": 1.22}, "number_over_+0.8_eV": {"here": 5, "at_the_same_sites_in_the_perfect_film": 2}}, "rough_addition_to_the_shifts_beside_the_defect_if_it_were_alone,_with_no_background_or_free_carriers,_as_a_point_charge_in_the_film's_calculated_static_permittivity_eV": 0.62, "mean_seconds_for_one_hole_on_16_vCPUs,_with_the_last_two_starting_from_r²SCAN's_orbitals": {"the start in PBEsol": 318, "r²SCAN": 529, "LAK": 536, "HSE06": 2370}, "run_times": ["r²SCAN ground state, with core levels and field gradients, in VASP, 2 runs (167 to 168 atoms): 621 to 685 s each on 16 vCPUs (AMD EPYC, Intel Xeon).", "single points with a core hole in r²SCAN, then LAK, then HSE06, in VASP, 2 runs (167 atoms): 3,179 to 4,329 s each on 16 vCPUs (Intel Xeon).", "LAK ground state, with core levels and field gradients, in VASP (167 atoms): 925 s on 16 vCPUs (Intel Xeon).", "HSE06 ground state, with core levels and field gradients, in VASP (167 atoms): 2,864 s on 16 vCPUs (Intel Xeon)."]}